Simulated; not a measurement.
{"formula": "RbLaUS4", "space_group": "Imma", "property": "relaxed structure and formation energy", "method": {"name": "r²SCAN+rVV10", "program": "dft", "known_error": "On compounds of Pa to Cm in our tests, with or without rVV10, it missed over 50 measured formation enthalpies by 0.07 to 0.08 eV per atom and 147 volumes by 2.2% on average. Its competing phases and elements may have used any of our builds. Put on one zero, their energies agreed within 0.13 meV per atom in nine of ten, but about one magnetic run in fifty ended in another state."}, "notes": ["A learned potential took the relaxation's first steps, and DFT finished it. No distortion of lower symmetry was looked for, except any that an order of spins or orbitals brings, so the crystal may be unstable against one.", "The values with spin–orbit coupling rest on a further run, with no atom moved and the spins started along c. All the others leave it out. With Pa to Cm we haven't tested the coupling's effect on the formation energy against measurement, and it can differ much between functionals and between programs.", "The hull is built from a list of measured and predicted phases of these elements, in the same method. Most of those were relaxed by a learned potential and then loosely by DFT, which in a few left the potential's cell as it was.", "In our tests the cohesive energies of Th to Cm missed by up to 1 eV per atom.", "A label such as S1 counts that element's sites, in the structure's order.", "The formation energy is relative to bcc Rb, double hcp La, α-U and orthorhombic S₈.", "Our list of phases has no other structure of this formula, so none was compared.", "A partly filled 5f shell has several states in r²SCAN, and a calculation can end in one that is up to 0.1 eV per atom above the lowest, with another gap and another ranking of the magnetic orders.", "The moments on uranium are the spins alone, without the orbital moment, which opposes the spin and is usually as large or larger. The real moments on uranium, and their order, may be quite different, or they may vanish.", "Uranium has no stable isotope, so this crystal is radioactive.", "Its gap is called direct or indirect in the zone of the magnetic cell, which is twice as large as the crystal's primitive cell and folds its bands. r²SCAN puts the filled 5f levels of uranium too high and the empty ones too low, so the real gap may be much wider than r²SCAN's.", "With spin–orbit coupling a gap in r²SCAN+rVV10 is usually too narrow, so it needn't be nearer the real one than the gap without.", "r²SCAN+rVV10 can choose the wrong magnetic order, or give one to a crystal that really has none."], "structure": {"cell": {"a": 8.449, "b": 8.869, "c": 12.097}, "sites": [["Rb", "4e", 0, 0.25, 0.6323], ["La", "4a", 0, 0, 0], ["U", "4c", 0.25, 0.25, 0.25], ["S", "8h", 0, 0.0518, 0.238], ["S", "8i", 0.2175, 0.25, 0.0282]], "relaxed_in": "r²SCAN+rVV10", "before_relaxation": {"source": "a calculated one from the Alexandria database", "space_group": "Imma", "cell": {"a": 8.373, "b": 8.866, "c": 12.299}, "sites": [["Rb", "4e", 0, 0.25, 0.6322], ["La", "4a", 0, 0, 0], ["U", "4c", 0.25, 0.25, 0.25], ["S", "8h", 0, 0.0521, 0.2352], ["S", "8i", 0.219, 0.25, 0.0316]]}}, "values": {"formation_energy_eV_per_atom": -1.935, "energy_above_hull_meV_per_atom": 123, "cohesive_energy_eV_per_atom": 5.27, "band_gap_eV": 0.66, "gap_is_direct": false, "least_direct_gap_eV": 0.68, "density_g_per_cm3": 4.33, "volume_Å3_per_atom": 32.38, "magnetic_order": "antiferromagnetic", "kind_of_order_is_decided_in_this_method": true, "net_moment_μB_per_formula_unit": 0.0, "formation_energy_with_spin_orbit_eV_per_atom": -1.935, "band_gap_with_spin_orbit_eV": 0.49, "dimensions_of_bonding": 3, "is_polar": false, "nearest_neighbours_Å": {"U–S": 2.7, "La–S": 2.9, "Rb–S": 3.08}, "neighbours": {"Rb": "4 S (2 at 3.08 and 2 at 3.10 Å) [RbS₄ tetrahedron, angles 102 to 119°]", "La": "6 S (4 at 2.90 and 2 at 2.92 Å) [LaS₆ octahedron, angles 76 to 104°]", "U": "6 S (2 at 2.70 and 4 at 2.75 Å) [US₆ octahedron, angles 79 to 101°]", "S1": "2 U at 2.75 Å, 1 La at 2.92 Å and 1 Rb at 3.10 Å", "S2": "1 U at 2.70 Å, 2 La at 2.90 Å and 1 Rb at 3.08 Å"}, "lowest_mixture_of_other_formulas": [{"formula": "La2US5", "space_group": "Pnma", "share_of_atoms": 0.571, "formation_energy_eV_per_atom": -2.323, "structure_is_from": "the Materials Project"}, {"formula": "Rb2US3", "space_group": "C2/m", "share_of_atoms": 0.429, "formation_energy_eV_per_atom": -1.705, "structure_is_by_analogy": true}], "energy_above_that_mixture_meV_per_atom": 123}, "notes_on_the_results": {"notes": ["Through its 6 S, La shares edges with 2 La and 4 U. Through its 6 S, U shares edges with 4 La and 2 U. That count leaves out Rb.", "Spin–orbit coupling changes the gap by at most a third, and on average narrows the direct gaps by under a third of the least one, so the bands are taken not to be inverted by it."]}, "run_times": {"relaxation_and_ground_state": ["The learned potential PET-OMat, first guess at the structure, which DFT may not use (14 atoms): 7 s on 4 vCPUs (Intel Xeon).", "r²SCAN+rVV10 single point, 5 runs (14 atoms): from 18 s (3×3×3 k-mesh, light settings) to 48 s (32 k-points, spin-polarised, light settings) on 4 vCPUs (Intel Xeon), summing to 2.5 min.", "r²SCAN+rVV10 single point, 9 runs (spin-polarised): from 8 s (14 atoms, 3×3×3 k-mesh, light settings) to 2.9 min (28 atoms, 64 k-points) on 16 vCPUs, summing to 6.2 min.", "r²SCAN+rVV10 relaxation (14 atoms, 48 k-points, spin-polarised, 5 steps): 2.1 min on 16 vCPUs (Intel Xeon).", "r²SCAN+rVV10 relaxation (28 atoms, 24 k-points, spin-polarised, 7 steps): 28 min on 32 vCPUs (Intel Xeon).", "r²SCAN+rVV10 relaxation, with its SCF unconverged (28 atoms, 24 k-points, spin-polarised, 2 steps): 10 min on 16 vCPUs (Intel Xeon).", "r²SCAN+rVV10 single point with band energies, 4 runs (28 atoms, spin-polarised): from 59 s (15 k-points, bands at 11 k-points) to 5.2 min (64 k-points, bands at 78 k-points) on 16 vCPUs (Intel Xeon), summing to 14 min.", "r²SCAN+rVV10+SOC single point with band energies, 2 runs (28 atoms, 15 k-points): 4.3 min (with a search for the band edges over many further k-points) and 6.5 min (bands at 11 k-points) on 16 vCPUs (Intel Xeon).", "Together these used 27 vCPU-hours."]}}